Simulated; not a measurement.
{"formula": "Sr2CaWO6", "space_group": "I4/m", "property": "point defect", "of": {"defect": "F on O's site", "site": ["O", "4e", 0, 0, 0.2694]}, "method": {"name": "r²SCAN supercell at one k-point, searched from several starting structures in PBEsol, corrected for its size, and set against HSE06's band edges", "program": "VASP 6.6.1, with our DFT code for the band edges and the permittivity, and pydefect 0.10.1 for the correction"}, "notes": ["Charges from +1 to −1 were calculated, in a supercell of 60 atoms whose images lie 10.0 Å apart. There, at one mean-value k-point, away from Γ, VASP relaxed nine defect structures with PBEsol, and then, with r²SCAN, the best at each charge that the defect held. A relaxation stops, often at its first step in the second functional, once it is predicted to gain under 4 meV more in the first or 8 meV in the second, and that gain is counted. One that runs out of steps may have up to 50 meV left. The size correction (after Kumagai and Oba) uses a static permittivity of 18 to 32 by axis. Of two sites it is on the one that is lowest at a charge of +1, by 0.03 eV in PBEsol. Its other charges were started only there, and on another site its levels may differ.", "The band edges are HSE06's, by our DFT code, 4.5 eV apart. Aligned by the mean electrostatic potential, HSE06's valence-band top lies 0.73 eV below r²SCAN's, and its conduction-band bottom 0.40 eV above r²SCAN's, whose gap is 3.40 eV with the supercell's settings. These values leave out spin–orbit coupling, which narrows the ground state's gap by 0.03 eV. Unless it is said below, a deep level stays put while those edges move, so its depth changes by that edge's shift.", "Only the nearest neighbours are listed, so longer bonds may be left out.", "The remaining notes are on the crystal's structure and ground state.", "A real form can lie above another if it is made at high pressure or temperature. DFT can also misrank two forms, as r²SCAN puts rutile above anatase, and hcp Co above bcc.", "In a wide-gap oxide of Ti, V, Nb, Ta, Mo or W, the gap in r²SCAN is typically 0 to 15% below the measured edge of absorption, by our tests."], "caution": "Some of these results are doubtful; see the notes after them.", "structure": {"cell": {"a": 5.754, "c": 8.355}, "sites": [["Sr", "4d", 0, 0.5, 0.25], ["Ca", "2a", 0, 0, 0], ["W", "2b", 0, 0, 0.5], ["O", "4e", 0, 0, 0.2694], ["O", "8h", 0.2091, 0.3366, 0]], "relaxed_in": "r²SCAN", "starting_structure": "a calculated one from the Materials Project"}, "values": {"stable_charges": null, "transition_levels": null, "formation_energy_with_fermi_level_at_valence_band_top_eV": null, "formation_energy_with_fermi_level_in_mid_gap_eV": null}, "ground_state": {"method": "r²SCAN", "program": "our DFT code", "energy_above_hull_meV_per_atom": 17, "magnetic_order": "none"}, "notes_on_the_results": {"notes": ["The defect's levels aren't settled, since the perfect crystal itself gains by the distortion that the defect sets off.", "What follows is what came out all the same, and none of it is settled. Started from the distortion around one of the defect's states, the perfect supercell falls by 0.44 eV in PBEsol, and each state's energy may hold a gain of that kind. As the Fermi level rises through the gap, the defect's charge goes from +1 to 0. (+1/0) isn't settled: at a charge of 0, not every starting structure settled in the search for a distortion that traps its electron. It isn't known whether the defect can turn negative.", "At a charge of +1, it has 1 W at 2.28 Å, 1 Ca at 2.29 Å, 2 Sr at 2.52 to 2.70 Å and 3 O at 2.68 to 2.75 Å, where O had 1 W at 1.93 Å, 1 Ca at 2.25 Å, 3 O at 2.72 Å and 1 Sr at 2.88 Å, and lies 0.6 Å off the site.", "Formation energy, not settled: −0.88 eV with the Fermi level in mid-gap (−3.15 eV at the valence-band top and 1.36 eV or less at the conduction-band bottom), under the conditions of growth that favour the defect most, with chemical potentials, counted from the elements at 0 K, of −4.92 eV for F and −3.62 eV for O, in equilibrium with elemental W, solid Ca₃WO₆ from the Materials Project and solid SrF₂ from the Materials Project. Where the energy is below zero, the defect would form until it had moved the Fermi level.", "At a charge of −1 the extra electrons spread widely from each of the search's usual starting structures that settled in PBEsol, whose conduction band lies too low. So three distorted starting structures were relaxed again at a k-point where that band lies 0.06 eV higher. None gave a settled structure with those electrons localised in the gap. A DX centre isn't ruled out.", "These further numbers aren't settled. With a calculated band mass of 0.98 free-electron masses, a hydrogen-like model would bind the electron at a charge of 0 by roughly 0.019 eV.", "The remaining notes are on the crystal's structure and ground state.", "The crystal lies 17 meV per atom above another structure of this formula, a measured one (COD 2104688) in space group P2_1/c."], "on_the_method": {"known_error": "Twenty donors' levels were 0.15 eV from measured ones on average, but the seven deeper than 0.1 eV were 0.4 off and the worst 1.4; formation energies were 0.5 eV off for Schottky and Frenkel pairs, nearly all in halides, and a like calculation of neutral oxygen vacancies was 0.8 eV off."}}, "run_times": {"this_property": ["Our DFT code, HSE06 single point with band energies (10 atoms, 4×4×4 k-mesh, bands at 3 k-points): 25 s on 16 vCPUs (AMD EPYC).", "Our DFT code, r²SCAN single point with band energies (10 atoms, 5×5×5 k-mesh, bands at 4 k-points): 8 s on 4 vCPUs (AMD EPYC).", "Our DFT code, r²SCAN DFPT Γ-point phonons, permittivity and Born charges with their ground state (10 atoms, 4×4×4 k-mesh, further k-points of its own for the field's response): 13 s on 16 vCPUs (AMD EPYC).", "pydefect, finite-size charge corrections, 9 runs: 2 to 3 s each on 4 vCPUs (Intel Xeon), summing to 20 s.", "Its runs, timed or not, include those on the perfect crystal, and any on an element, but not those behind its hull of competing phases."]}}